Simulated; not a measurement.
{"formula": "Cs3AcTh2Te6", "space_group": "C2/m", "property": "Bader charges", "method": {"name": "r²SCAN+rVV10, with Bader's analysis of the density", "program": "our DFT code", "known_error": "In our tests on over 100 crystals, our DFT code's and VASP's mean charges of an element differed by 0.01 e in the median, and by about 0.3 e at most, in perchlorates, where our DFT code's match a calculation with all the electrons."}, "notes": ["A Bader charge is not an oxidation state: in a salt it's usually smaller, and in an alloy it also counts how the atoms share the space.", "Our own script averages the atoms' charges, and gives any maximum of the density on a bond between two like atoms of a non-metal or metalloid to those atoms.", "Electrons between the atoms, as in an electride, count as an atom's unless the density has a maximum there.", "The values leave out spin–orbit coupling."], "values": {"mean_charges_e": {"Cs": 0.73, "Ac": 1.79, "Th": 1.92, "Te": -1.3}, "mean_basin_volumes_Å3": {"Cs": 40.4, "Ac": 28.4, "Th": 25.8, "Te": 49.4}}, "structure": {"cell": {"a": 7.993, "b": 13.846, "c": 9.384, "beta": 106.52}, "sites": [["Cs", "2a", 0, 0, 0], ["Cs", "4g", 0, 0.3386, 0], ["Ac", "2d", 0, 0.5, 0.5], ["Th", "4h", 0, 0.1674, 0.5], ["Te", "4i", 0.2189, 0, 0.7016], ["Te", "8j", 0.2423, 0.3262, 0.7045]], "relaxed_in": "r²SCAN+rVV10", "starting_structure": "a calculated one from the Alexandria database"}, "ground_state": {"method": "r²SCAN+rVV10", "program": "our DFT code", "energy_above_hull_meV_per_atom": 32, "magnetic_order": "none"}, "run_times": {"this_property": ["Our DFT code, r²SCAN+rVV10 single point with Bader charges (12 atoms, 200 k-points): 46 s on 16 vCPUs (Intel Xeon)."]}}